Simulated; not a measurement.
{"formula": "EuBi2S4", "space_group": "Pnma", "property": "phonon spectrum", "method": {"name": "harmonic phonons by finite displacements in r²SCAN", "program": "The DFT code for the forces and phonopy 4.13 for the interpolation, with our own scripts for the force constants and sums", "known_error": "In our tests on crystals that r²SCAN makes magnetic metals, the highest optical frequency at Γ, without any longitudinal shift, was typically 4% from the measured one and at worst 19% (12 crystals), but it gave a stable ferromagnet (hcp Co) a large imaginary mode in two programs."}, "notes": ["The force constants are from frozen waves at 8 distinct wavevectors, on a superlattice that is at least 8 Å across. The softest waves were calculated again with more k-points.", "The electrons are smeared by 0.15 eV, which weakens any anomaly that comes from the Fermi surface.", "On a superlattice under 10 Å across the displacements may be off by 5% or more, since it has few of the long waves on which they rest.", "The sums over the modes are given whether or not the crystal survives to each temperature, and leave out anharmonicity, thermal expansion, the electrons' part and the spins' part.", "The k-points can move a metal's low modes far: in our tests a denser mesh raised one by half in one metal, and made a large imaginary one real in another.", "An instability that the Fermi surface causes between the calculated wavevectors could be missed, as could a weak one to a uniform strain.", "The Debye temperature is that of a Debye spectrum with the same mean frequency, and can lie far from the usual one, which rests on the sound waves.", "The dispersion's lines are in the reciprocal axes of the conventional cell, and run from Γ up to the wave that doubles the primitive cell. A point with * is interpolated, which is least sure for the lowest branches, and can make a real mode imaginary. On a superlattice under 10 Å across, a low mode with * can be off by half or more, as one was in our test of HfVGe.", "Wavevectors q are in the reciprocal axes of the conventional cell.", "The vibrations are calculated without spin–orbit coupling, which can shift them with such heavy atoms.", "The remaining notes are on the crystal's structure and ground state.", "r²SCAN can make the volume of a compound of divalent Eu 5% too small.", "r²SCAN puts europium's filled 4f states too high, so the real gap may be much wider than r²SCAN's.", "r²SCAN can choose the wrong magnetic order, or give one to a crystal that really has none."], "caution": "Some of these results are doubtful; see the notes after them.", "structure": {"cell": {"a": 11.653, "b": 4.082, "c": 14.579}, "sites": [["Eu", "4c", 0.2319, 0.25, 0.1533], ["Bi", "4c", 0.3878, 0.25, 0.405], ["Bi", "4c", 0.4356, 0.25, 0.8916], ["S", "4c", 0.1755, 0.25, 0.514], ["S", "4c", 0.2409, 0.25, 0.8005], ["S", "4c", 0.4448, 0.25, 0.59], ["S", "4c", 0.4847, 0.25, 0.2118]], "relaxed_in": "r²SCAN", "starting_structure": "a calculated one from the Materials Project"}, "values": {"has_imaginary_modes": false, "highest_frequency_cm-1": 293, "optical_frequencies_at_gamma_cm-1": [28, 28, 36, 37, 39, 41, 41, 42, 44, 44, 46, 47, 51, 54, 55, 58, 63, 66, 66, 67, 68, 69, 71, 75, 79, 80, 83, 91, 92, 94, 101, 106, 109, 113, 113, 113, 117, 124, 126, 127, 129, 140, 143, 144, 148, 151, 158, 159, 160, 161, 162, 169, 183, 192, 195, 196, 197, 198, 210, 211, 219, 224, 227, 227, 228, 229, 229, 229, 235, 237, 243, 244, 246, 252, 257, 268, 275, 279, 284, 287, 292], "frequencies_at_zone_boundary_cm-1": {"q = (0, 0, 1/2)": [19, 19, 25, 25, 33, 33, 39, 39, 41, 41, 43, 43, 43, 43, 46, 46, 53, 53, 58, 58, 65, 65, 67, 67, 68, 68, 80, 80, 84, 84, 92, 92, 97, 97, 110, 110, 110, 110, 115, 115, 125, 125, 127, 127, 144, 144, 146, 146, 158, 158, 161, 161, 164, 164, 184, 184, 197, 197, 197, 197, 202, 202, 211, 211, 221, 221, 227, 227, 229, 229, 235, 235, 237, 237, 248, 248, 254, 254, 271, 271, 280, 280, 291, 291], "q = (1/2, 0, 0)": [23, 23, 28, 28, 38, 38, 39, 39, 42, 42, 44, 44, 46, 46, 50, 50, 54, 54, 61, 61, 64, 64, 66, 66, 67, 67, 71, 71, 78, 78, 89, 89, 99, 99, 109, 109, 116, 116, 117, 117, 125, 125, 134, 134, 142, 142, 146, 146, 161, 161, 164, 164, 172, 172, 182, 182, 186, 186, 198, 198, 209, 209, 210, 210, 223, 223, 228, 228, 228, 228, 229, 229, 245, 245, 247, 247, 258, 258, 265, 265, 282, 282, 291, 291], "q = (1/2, 0, 1/2)": [30, 30, 33, 33, 34, 34, 36, 36, 43, 43, 44, 44, 45, 45, 49, 49, 58, 58, 60, 60, 63, 63, 68, 68, 68, 68, 68, 68, 75, 75, 88, 88, 100, 100, 110, 110, 115, 115, 117, 117, 126, 126, 138, 138, 144, 144, 146, 146, 156, 156, 162, 162, 169, 169, 180, 180, 193, 193, 198, 198, 210, 210, 214, 214, 222, 222, 226, 226, 228, 228, 229, 229, 245, 245, 248, 248, 260, 260, 264, 264, 282, 282, 291, 291], "q = (0, 1/2, 1/2)": [34, 34, 43, 43, 45, 45, 46, 46, 49, 49, 51, 51, 51, 51, 57, 57, 64, 64, 65, 65, 72, 72, 76, 76, 80, 80, 89, 89, 97, 97, 101, 101, 109, 109, 113, 113, 124, 124, 125, 125, 133, 133, 135, 135, 135, 135, 147, 147, 156, 156, 165, 165, 183, 183, 188, 188, 189, 189, 199, 199, 205, 205, 205, 205, 213, 213, 222, 222, 228, 228, 232, 232, 233, 233, 247, 247, 256, 256, 258, 258, 267, 267, 280, 280], "q = (0, 1/2, 0)": [34, 34, 43, 43, 44, 44, 45, 45, 49, 49, 50, 50, 51, 51, 57, 57, 62, 62, 68, 68, 74, 74, 77, 77, 78, 78, 89, 89, 98, 98, 100, 100, 110, 110, 111, 111, 124, 124, 126, 126, 128, 128, 132, 132, 144, 144, 146, 146, 157, 157, 160, 160, 184, 184, 189, 189, 191, 191, 199, 199, 201, 201, 204, 204, 214, 214, 224, 224, 227, 227, 229, 229, 236, 236, 249, 249, 255, 255, 258, 258, 267, 267, 280, 280], "q = (1/2, 1/2, 0)": [41, 41, 41, 41, 45, 45, 45, 45, 47, 47, 47, 47, 55, 55, 55, 55, 67, 67, 67, 67, 76, 76, 76, 76, 84, 84, 84, 84, 99, 99, 99, 99, 111, 111, 111, 111, 117, 117, 117, 117, 134, 134, 134, 134, 147, 147, 147, 147, 159, 159, 159, 159, 188, 188, 188, 188, 192, 192, 192, 192, 204, 204, 204, 204, 218, 218, 218, 218, 232, 232, 232, 232, 239, 239, 239, 239, 254, 254, 254, 254, 276, 276, 276, 276], "q = (1/2, 1/2, 1/2)": [41, 41, 41, 41, 44, 44, 44, 44, 47, 47, 47, 47, 55, 55, 55, 55, 66, 66, 66, 66, 75, 75, 75, 75, 86, 86, 86, 86, 99, 99, 99, 99, 111, 111, 111, 111, 117, 117, 117, 117, 132, 132, 132, 132, 149, 149, 149, 149, 159, 159, 159, 159, 185, 185, 185, 185, 194, 194, 194, 194, 205, 205, 205, 205, 218, 218, 218, 218, 232, 232, 232, 232, 240, 240, 240, 240, 254, 254, 254, 254, 276, 276, 276, 276]}, "dispersion_cm-1": {"(ζ, 0, 0)": {"ζ = 0": [0, 0, 0, 28, 28, 36, 37, 39, 41, 41, 42, 43, 44, 46, 47, 51, 54, 55, 58, 63, 66, 66, 67, 68, 69, 71, 75, 79, 80, 83, 91, 92, 94, 101, 106, 109, 113, 113, 113, 117, 124, 126, 127, 129, 140, 143, 144, 148, 151, 159, 159, 160, 161, 162, 169, 183, 192, 195, 196, 197, 198, 210, 211, 219, 224, 227, 227, 228, 229, 229, 229, 235, 237, 243, 244, 246, 252, 257, 268, 275, 279, 284, 287, 292], "ζ = 1/4*": [13, 15, 28, 30, 32, 37, 37, 38, 39, 40, 41, 43, 44, 47, 47, 52, 52, 56, 60, 64, 65, 66, 67, 67, 69, 69, 73, 74, 80, 84, 86, 94, 98, 99, 107, 111, 113, 115, 115, 117, 124, 127, 127, 133, 143, 145, 147, 151, 156, 158, 160, 162, 164, 170, 173, 180, 189, 190, 197, 198, 198, 210, 211, 218, 222, 226, 228, 228, 228, 229, 229, 230, 244, 245, 246, 246, 252, 259, 265, 275, 278, 286, 287, 293], "ζ = 1/2": [23, 23, 28, 28, 38, 38, 39, 39, 42, 42, 44, 44, 46, 46, 50, 50, 54, 54, 61, 61, 64, 64, 66, 66, 67, 67, 71, 71, 78, 78, 89, 89, 99, 99, 109, 109, 116, 116, 117, 117, 125, 125, 134, 134, 142, 142, 146, 146, 161, 161, 164, 164, 172, 172, 182, 182, 186, 186, 198, 198, 209, 209, 210, 210, 223, 223, 228, 228, 228, 228, 229, 229, 245, 245, 247, 247, 258, 258, 265, 265, 282, 282, 291, 291]}, "(0, ζ, 0)": {"ζ = 0": [0, 0, 0, 28, 28, 36, 37, 39, 41, 41, 42, 43, 44, 46, 47, 51, 54, 55, 58, 63, 66, 66, 67, 68, 69, 71, 75, 79, 80, 83, 91, 92, 94, 101, 106, 109, 113, 113, 113, 117, 124, 126, 127, 129, 140, 143, 144, 148, 151, 159, 159, 160, 161, 162, 169, 183, 192, 195, 196, 197, 198, 210, 211, 219, 224, 227, 227, 228, 229, 229, 229, 235, 237, 243, 244, 246, 252, 257, 268, 275, 279, 284, 287, 292], "ζ = 1/4*": [22, 24, 27, 28, 36, 39, 42, 42, 45, 52, 54, 57, 58, 58, 61, 63, 64, 67, 70, 72, 74, 75, 76, 76, 80, 80, 83, 88, 88, 92, 94, 95, 96, 96, 98, 100, 123, 123, 125, 128, 133, 138, 139, 141, 153, 153, 155, 155, 164, 165, 167, 182, 184, 184, 185, 185, 190, 193, 195, 196, 201, 202, 202, 207, 213, 214, 215, 218, 226, 227, 229, 230, 233, 233, 236, 240, 246, 252, 252, 260, 276, 276, 277, 277], "ζ = 1/2": [34, 34, 43, 43, 44, 44, 45, 45, 49, 49, 50, 50, 51, 51, 57, 57, 62, 62, 68, 68, 74, 74, 77, 77, 78, 78, 89, 89, 98, 98, 100, 100, 110, 110, 111, 111, 124, 124, 126, 126, 128, 128, 132, 132, 144, 144, 146, 146, 157, 157, 160, 160, 184, 184, 189, 189, 191, 191, 199, 199, 201, 201, 204, 204, 214, 214, 224, 224, 227, 227, 229, 229, 236, 236, 249, 249, 255, 255, 258, 258, 267, 267, 280, 280]}, "(0, 0, ζ)": {"ζ = 0": [0, 0, 0, 28, 28, 36, 37, 39, 41, 41, 42, 43, 44, 46, 47, 51, 54, 55, 58, 63, 66, 66, 67, 68, 69, 71, 75, 79, 80, 83, 91, 92, 94, 101, 106, 109, 113, 113, 113, 117, 124, 126, 127, 129, 140, 143, 144, 148, 151, 159, 159, 160, 161, 162, 169, 183, 192, 195, 196, 197, 198, 210, 211, 219, 224, 227, 227, 228, 229, 229, 229, 235, 237, 243, 244, 246, 252, 257, 268, 275, 279, 284, 287, 292], "ζ = 1/4*": [10, 13, 21, 25, 30, 33, 35, 40, 40, 41, 42, 43, 44, 45, 47, 52, 54, 55, 58, 58, 64, 66, 67, 67, 68, 72, 76, 80, 83, 83, 91, 93, 94, 100, 107, 109, 112, 112, 114, 116, 124, 126, 126, 128, 142, 144, 145, 148, 154, 160, 161, 161, 161, 165, 176, 183, 189, 195, 197, 198, 198, 210, 211, 218, 221, 223, 227, 228, 229, 229, 231, 236, 237, 240, 247, 247, 252, 256, 269, 274, 278, 283, 289, 292], "ζ = 1/2": [19, 19, 25, 25, 33, 33, 39, 39, 41, 41, 43, 43, 43, 43, 46, 46, 53, 53, 58, 58, 65, 65, 67, 67, 68, 68, 80, 80, 84, 84, 92, 92, 97, 97, 110, 110, 110, 110, 115, 115, 125, 125, 127, 127, 144, 144, 146, 146, 158, 158, 161, 161, 164, 164, 184, 184, 197, 197, 197, 197, 202, 202, 211, 211, 221, 221, 227, 227, 229, 229, 235, 235, 237, 237, 248, 248, 254, 254, 271, 271, 280, 280, 291, 291]}}, "density_of_states": {"bin_width_cm-1": 20, "percent_of_modes": [0, 6, 13, 12, 9, 5, 8, 6, 5, 9, 7, 9, 6, 4, 1]}, "mean_frequency_cm-1": 141, "mean_frequency_by_element_cm-1": {"Eu": 78, "Bi": 71, "S": 192}, "debye_temperature_of_the_mean_frequency_K": 270, "widest_gap_cm-1": 0, "zero_point_energy_meV_per_atom": 26.2, "vibrational_free_energy_meV_per_atom": {"50 K": 25, "100 K": 19, "200 K": -6, "298 K": -42, "600 K": -196, "1000 K": -460}, "vibrational_entropy_J_per_K_mol_atoms": {"50 K": 6.9, "100 K": 16.4, "200 K": 30.5, "298 K": 39.8, "600 K": 56.8, "1000 K": 69.4}, "isochoric_heat_capacity_J_per_K_mol_atoms": {"50 K": 10.1, "100 K": 17.5, "200 K": 22.5, "298 K": 23.8, "600 K": 24.6, "1000 K": 24.8}, "isochoric_specific_heat_at_298_K_J_per_g_K": 0.238, "mean_on_site_force_constant_N_per_m": {"Eu": 63, "Bi": 84, "S": 75}, "rms_displacement_along_one_axis_at_298_K_Å": {"Eu": 0.117, "Bi": 0.12, "S": 0.11}, "rms_displacement_along_one_axis_at_0_K_Å": {"Eu": 0.041, "Bi": 0.038, "S": 0.056}, "rms_displacement_by_axis_at_298_K_Å": {"Eu": {"a": 0.135, "b": 0.093, "c": 0.12}, "Bi": {"a": 0.118, "b": 0.108, "c": 0.133}, "S": {"a": 0.113, "b": 0.106, "c": 0.11}}}, "ground_state": {"method": "r²SCAN", "program": "dft", "energy_above_hull_meV_per_atom": 20, "magnetic_order": "ferromagnetic", "kind_of_order_is_decided_in_this_method": false}, "notes_on_the_results": {"notes": ["The zone's boundary is listed only where a wave doubles the cell. The softest mode there has 58% of its kinetic energy on Bi, 27% on Eu and 15% on S, and moves the atoms mostly along a. Eu moves furthest.", "The spectrum has no gap wider than 6 cm⁻¹.", "It's calculated as a metal, without LO–TO splitting, so if the real crystal has a gap, the top of each band of modes may be too low.", "The forces are those of its calculated ferromagnetic order at 0 K.", "The remaining notes are on the crystal's structure and ground state.", "Learned potentials relaxed some other structures of this formula and put them higher, and DFT didn't calculate them, so one may still be lower.", "The magnetic order is undecided, since the lowest states are too close to rank with confidence."]}, "run_times": {"this_property": ["r²SCAN single point, 144 runs (spin-polarised): from 46 s (28 atoms, 64 k-points) to 28 min (56 atoms, 80 k-points) on 16 vCPUs, summing to 16 h.", "phonopy, phonon spectrum and thermal properties from given force constants (28 atoms): 2 s on 4 vCPUs (Intel Xeon).", "phonopy, phonon density of states from given force constants (28 atoms): 2 s on 4 vCPUs (Intel Xeon).", "phonopy, phonon dispersion from given force constants (28 atoms): 2 s on 4 vCPUs (Intel Xeon).", "Together these used 262 vCPU-hours."]}}